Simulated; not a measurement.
{"material": "amorphous Ag₅Se₉₅", "family": "infrared chalcogenide glasses", "design": {"base": "Se", "second": "Ag", "second_percent": 5, "third": null, "third_percent": 0, "fourth": null, "fourth_percent": 0}, "nominal_atomic_percent": {"Ag": 5.0, "Se": 95.0}, "method": "One cell of this glass, which learned potentials quenched from the melt and DFT then relaxed. One cell's values scatter about the glass's. The melts were cooled under a load, which was chosen to bring six trial glasses near their measured densities. So fast a quench leaves more disorder than a real glass has, and the composition may really crystallise or unmix. VASP then calculated the cells in r²SCAN+rVV10 at one k-point, without spin. A cell counts as relaxed if no force is over 0.15 eV/Å. A learned potential proposes how the ions follow a strain or a field, and directions in which it slides are pinned. That can leave one cell's modulus a fifth too high. The moduli are Voigt's averages, an upper bound. Neighbours are counted within 0.4 Å of the sum of their covalent radii but not across four-membered rings, and their means are over the atoms. The mean bond length averages each kind of bond's median. The formation energy is from the elements' crystals and molecules, whose runs had their own cutoff and k-meshes, with no correction. The electrons' responses are plain r²SCAN's. The spectrum is of independent electrons on a finer mesh, with the empty bands raised by HSE06's shift. Tauc's line is fitted where α is 100,000 to 400,000 per cm. The index is at 1550 nm, from that spectrum alone. The index leaves out the defects' absorption, below the Tauc gap or under 0.25 eV in r²SCAN. A nearly gapless cell's index can be a fifth from the others'.", "check_against_measurements": {"summary": "Against measurements on chalcogenide films and glasses, this method's mean error, and its root-mean-square error in a change, were: density 3% low and 4% (32 cases, and 1 with no value); Young's modulus 14% low and 20% (32 cases); index 7% high and 11% (18 cases); dielectric constant κ 4% high and 24% (8 cases, and 2 with no value); Tauc gap 22% low and 29% (27 cases). Over amorphous materials of all sorts, they were 1% high and 2% for 50 bond lengths, and 1% high and 13% for 53 coordination numbers. Between like materials the Tauc gap did no better than predicting no change. There were too few cases to judge dielectric constant κ. No formation energy or thermal conductivity was compared.", "properties": {"density": {"bar": "met", "least_change_taken_as_resolved": "10%"}, "Young's modulus": {"bar": "missed, with an error in a change of 20%, against a bar of 13% and 44% for predicting no change", "least_change_taken_as_resolved": "22%"}, "refractive index": {"bar": "missed, with an error in a change of 11%, against a bar of 3.5% and 22% for predicting no change", "least_change_taken_as_resolved": "13%"}, "mean bond length": {"bar": "missed, with an error in a change of 2.7% among films, against a bar of 2% and 22% for predicting no change", "least_change_taken_as_resolved": "4%"}, "mean coordination number": {"bar": "missed, with an error in a change of 13% (15% among films), against a bar of 10% and 69% for predicting no change", "least_change_taken_as_resolved": "17%"}}, "failed": {"Tauc gap, between like materials": "an error in a change of 29%, against a bar of 9% and 24% for predicting no change"}}, "atoms_in_the_cell": {"Ag": 6, "Se": 95}, "density_g_per_cm3": 4.585, "youngs_modulus_gpa": 15.372, "mean_coordination": 2.277, "mean_bond_length_angstrom": 2.421, "formation_energy_ev_per_atom": 0.085, "bulk_modulus_gpa": 13.107, "shear_modulus_gpa": 5.892, "failures": [], "structure_from_the_learned_potential": {"cubic_cell_side_angstrom": 14.083, "positions_angstrom": {"Ag": [[13.151, 8.834, 5.758], [8.055, 7.84, 11.351], [0.254, 13.578, 8.357], [0.418, 0.734, 4.476], [11.923, 5.764, 10.636], [10.316, 11.225, 3.854]], "Se": [[11.122, 2.97, 10.646], [5.796, 11.718, 6.252], [3.862, 9.809, 4.031], [1.445, 5.081, 9.904], [10.314, 12.93, 7.726], [3.155, 11.957, 10.576], [7.96, 0.446, 7.232], [12.745, 4.877, 4.325], [0.14, 13.071, 2.033], [6.415, 3.475, 4.469], [3.351, 8.113, 0.82], [9.246, 11.149, 6.587], [7.219, 1.244, 0.811], [3.935, 1.317, 2.051], [10.723, 5.269, 1.602], [13.665, 11.324, 6.747], [6.254, 5.956, 0.282], [0.817, 11.265, 11.23], [9.674, 11.038, 11.157], [10.865, 9.056, 11.697], [2.429, 10.136, 7.852], [11.402, 0.571, 4.342], [3.355, 13.81, 11.84], [6.132, 5.927, 11.988], [9.759, 5.982, 13.639], [13.283, 10.047, 1.903], [2.557, 13.148, 5.273], [9.571, 8.637, 3.071], [4.012, 1.811, 7.013], [5.362, 7.219, 5.734], [4.359, 9.058, 10.909], [5.154, 11.273, 1.023], [12.129, 1.89, 7.656], [12.062, 13.708, 11.46], [5.215, 3.964, 0.846], [8.451, 3.025, 3.435], [6.241, 13.212, 8.045], [7.499, 9.442, 3.834], [13.975, 8.48, 13.211], [12.183, 12.092, 13.185], [3.157, 10.343, 0.172], [0.529, 8.98, 10.965], [6.718, 11.111, 13.382], [12.945, 5.061, 13.002], [13.739, 6.843, 3.644], [7.657, 8.956, 13.823], [12.181, 8.413, 9.851], [5.881, 0.188, 13.23], [3.4, 5.155, 8.592], [0.133, 0.301, 10.936], [3.577, 1.461, 9.251], [8.991, 5.365, 3.146], [6.982, 3.948, 6.715], [10.716, 2.316, 5.802], [13.988, 2.691, 12.106], [8.665, 3.957, 13.238], [2.528, 8.174, 3.051], [9.388, 6.331, 9.695], [10.876, 5.799, 6.555], [7.91, 4.533, 9.583], [12.312, 7.919, 1.909], [11.671, 2.031, 2.483], [10.408, 2.45, 12.878], [12.906, 5.475, 7.925], [6.824, 0.988, 11.208], [7.251, 6.329, 6.705], [10.643, 7.997, 5.998], [2.957, 4.588, 1.218], [4.525, 9.247, 8.542], [8.473, 12.381, 2.399], [2.824, 4.567, 3.528], [5.685, 13.302, 4.552], [7.848, 10.199, 9.918], [2.95, 3.964, 6.665], [12.792, 10.879, 4.113], [4.009, 6.804, 11.433], [6.036, 7.624, 3.501], [0.261, 1.719, 6.949], [8.021, 13.664, 4.397], [9.267, 2.585, 9.295], [1.906, 11.25, 4.156], [12.225, 13.689, 0.876], [9.204, 0.006, 0.909], [12.328, 11.745, 8.603], [13.701, 3.1, 2.872], [0.766, 6.361, 13.524], [9.729, 9.424, 0.729], [2.203, 1.509, 0.446], [2.886, 2.133, 3.94], [0.03, 7.456, 7.744], [9.148, 9.249, 8.024], [5.323, 2.596, 10.439], [1.676, 13.331, 0.226], [2.735, 12.5, 8.01], [1.988, 3.549, 11.691]]}}, "structure_relaxed_by_dft": {"cubic_cell_side_angstrom": 14.345, "positions_angstrom": {"Ag": [[12.751, 9.35, 5.98], [8.093, 7.917, 11.746], [0.873, 0.048, 8.783], [0.23, 0.474, 5.404], [12.145, 5.815, 10.724], [11.059, 12.334, 2.83]], "Se": [[11.52, 3.121, 10.472], [5.775, 11.81, 6.097], [3.859, 10.077, 4.092], [1.404, 5.041, 10.014], [9.706, 12.945, 8.252], [3.198, 12.211, 10.978], [7.876, 0.008, 7.638], [13.235, 4.929, 4.437], [0.062, 13.262, 1.901], [6.55, 3.715, 4.217], [3.581, 8.403, 0.776], [9.537, 11.16, 6.792], [7.27, 1.53, 0.888], [3.931, 1.397, 2.063], [10.984, 5.304, 1.57], [13.814, 11.379, 7.423], [6.314, 6.074, 0.163], [0.907, 11.58, 11.626], [9.744, 11.137, 11.37], [11.066, 9.286, 11.88], [2.191, 10.387, 8.136], [11.975, 0.49, 4.259], [3.605, 14.064, 12.231], [6.179, 6.033, 12.132], [9.983, 6.018, 13.877], [13.703, 10.079, 2.108], [2.336, 13.235, 5.426], [9.913, 8.897, 3.067], [4.068, 1.606, 7.272], [5.65, 7.696, 5.747], [4.551, 9.238, 10.944], [5.438, 11.525, 1.106], [12.133, 0.726, 7.711], [12.319, 13.967, 11.527], [5.198, 4.142, 0.791], [8.778, 3.22, 3.685], [5.933, 13.166, 8.075], [7.943, 9.872, 3.879], [14.273, 8.6, 13.581], [12.294, 12.319, 13.24], [3.425, 10.639, 0.233], [1.037, 9.246, 11.55], [6.99, 11.273, 13.713], [13.251, 5.252, 13.072], [14.154, 6.897, 3.701], [7.913, 9.124, 14.18], [12.652, 8.795, 9.881], [6.078, 0.417, 13.465], [3.196, 5.006, 8.551], [0.208, 0.266, 11.336], [3.76, 1.241, 9.58], [9.406, 5.499, 3.271], [6.46, 4.101, 6.517], [10.847, 1.69, 6.045], [14.206, 2.821, 12.38], [8.948, 4.053, 13.148], [2.785, 8.305, 3.051], [9.682, 6.652, 10.087], [10.979, 5.883, 6.656], [8.331, 4.826, 9.544], [12.698, 7.969, 2.026], [12.132, 2.13, 2.546], [10.623, 2.516, 12.616], [13.057, 5.84, 8.088], [6.982, 1.267, 11.426], [7.22, 6.347, 6.826], [10.563, 8.022, 6.012], [3.033, 4.829, 1.576], [4.408, 9.4, 8.597], [8.627, 12.821, 2.245], [3.188, 4.57, 3.857], [5.849, 13.517, 4.522], [7.934, 10.211, 10.136], [2.536, 3.409, 6.939], [12.893, 11.141, 4.097], [4.091, 7.016, 11.547], [6.382, 8.133, 3.546], [14.14, 2.016, 7.485], [8.178, 13.843, 4.368], [9.769, 3.023, 8.94], [1.706, 11.237, 4.45], [12.394, 13.808, 0.748], [9.28, 0.374, 0.947], [12.626, 11.137, 9.344], [14.136, 3.211, 2.982], [0.876, 6.46, 13.614], [10.04, 9.616, 0.724], [2.1, 1.618, 0.547], [3.03, 2.117, 4.051], [14.038, 7.9, 7.746], [9.122, 9.236, 8.259], [5.359, 2.704, 10.588], [1.631, 13.703, 0.213], [2.72, 12.69, 8.071], [1.977, 3.568, 11.852]]}}, "run_times": ["melt and quench on the learned potential PET-MAD-S 1.6, 6 runs (97 to 101 atoms): 6,574 to 6,935 s each on 4 vCPUs (AMD EPYC).", "r²SCAN+rVV10 relaxation in VASP, 6 runs (97 to 101 atoms): 639 to 2,932 s each on 16 vCPUs (AMD EPYC, Intel Xeon).", "a step, with no result, 4 runs: 59 to 132 s each on 16 vCPUs (Intel Xeon).", "r²SCAN+rVV10 elastic constants in VASP, 6 runs (97 to 101 atoms): 693 to 1,993 s each on 16 vCPUs (AMD EPYC, Intel Xeon).", "HSE06 levels in VASP, 4 runs (97 to 101 atoms): 177 to 238 s each on 16 vCPUs (Intel Xeon).", "r²SCAN optical spectrum in VASP, 4 runs (97 to 101 atoms): 424 to 930 s each on 16 vCPUs (AMD EPYC, Intel Xeon)."]}